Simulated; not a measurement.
{"series": "A film of tetragonal (P4mm) PbZr₀.₅Ti₀.₅O₃ (001), 11 cation planes thick, ending in PbO, at the polar bulk's lattice, between two like electrodes", "what_changes": "both electrodes", "about": "These values are gathered from the members' own records, and the series may have further members that aren't given here. A pair of members is compared in the methods that have both. The methods disagree on it if two put it in opposite orders, each by more than any stated margin, and it's otherwise too close to tell if one is within that margin. Signs are counted likewise. A percentage is null where the mean size is within the margin. Agreement between methods doesn't show that they're right.", "quantities": [{"quantity": "the electron barrier at the top electrode, with the polarisation pointing towards it, with HSE06's band edges, in eV", "methods_and_checks": ["Each is a shorted, periodic stack at 0 K, relaxed in r²SCAN+rVV10 in VASP from one domain, with interfaces that the learned potential PET-MAD proposed. The other methods are single points on that structure. The electrodes are strained onto the film, by amounts and in cells that can differ between members. An alloy is one ordered arrangement. A stack with an electrode of pure Fe, Co or Ni has collinear spin, and any other has no spin, even if it's magnetic. A barrier is the distance from the Fermi level to the film's band edge, extrapolated to its outermost cations along the straight line of the electrostatic potential at its middle's atoms, whose slope is the field. In a polar (001) fluorite that line is fitted with a tail from each face, which falls to 31% a plane, so its field is the one that the middle would have without the faces' distortions. The values with HSE06's edges are r²SCAN+rVV10's, moved by HSE06's shift of the edge in the film's bulk, so for one bulk their changes are r²SCAN+rVV10's own. These ideal interfaces miss our marks against measured ones, which are rough, oxidised and full of defects. Our 52 barriers with HSE06's edges are a mean of 0.6 eV (28%) off, counting three that we couldn't calculate as wholly wrong, and their changes between electrodes 0.47 eV (94%), with 71% of signs right. In GaN the Fermi level always came out too near the valence band, by up to 1.2 eV. In our own tests, HSE06 in the whole stack differed from its edges alone by a mean of 0.15 eV, and by up to 0.7 (25%). An electrode twice as thick moved two stacks' barriers by up to 0.07 eV (3%), and Quantum ESPRESSO matched VASP's PBEsol barriers to a mean of 0.01 eV (under 1%). Faces of nearly the same energy can have very different barriers, and the search can miss a lower one. Between HfO₂, Hf₀.₅Zr₀.₅O₂ and ZrO₂ on one electrode, beyond the usual shift between those films, 30% of the barriers differed by over 0.25 eV (14% of their mean), and the worst by 2.5 eV, which can reverse the change on switching. So such a difference may come from the face that was found, and not from the film or electrode."], "members": [{"member": "O-ended IrO₂(101)", "note": "Its cell has 95 Å², with an electrode strained by up to 6%. The film is reconstructed at the face that the polarisation points away from, which can move a barrier by several tenths of an eV. ", "HSE06's edges on r²SCAN+rVV10's line-up": 1.58}, {"member": "O-ended RuO₂(101)", "note": "Its cell has 95 Å², with an electrode strained by up to 5%. The film is reconstructed at both faces, which can move a barrier by several tenths of an eV. ", "HSE06's edges on r²SCAN+rVV10's line-up": 1.35}, {"member": "Ru(0001)", "note": "Its cell has 95 Å², with an electrode strained by up to 2%. ", "HSE06's edges on r²SCAN+rVV10's line-up": 1.75}]}, {"quantity": "the electron barrier at the top electrode, with the polarisation pointing towards it, in eV", "methods_and_checks": ["Each is a shorted, periodic stack at 0 K, relaxed in r²SCAN+rVV10 in VASP from one domain, with interfaces that the learned potential PET-MAD proposed. The other methods are single points on that structure. The electrodes are strained onto the film, by amounts and in cells that can differ between members. An alloy is one ordered arrangement. A stack with an electrode of pure Fe, Co or Ni has collinear spin, and any other has no spin, even if it's magnetic. A barrier is the distance from the Fermi level to the film's band edge, extrapolated to its outermost cations along the straight line of the electrostatic potential at its middle's atoms, whose slope is the field. In a polar (001) fluorite that line is fitted with a tail from each face, which falls to 31% a plane, so its field is the one that the middle would have without the faces' distortions. These ideal interfaces miss our marks against measured ones, which are rough, oxidised and full of defects. Our 52 barriers with HSE06's edges are a mean of 0.6 eV (28%) off, counting three that we couldn't calculate as wholly wrong, and their changes between electrodes 0.47 eV (94%), with 71% of signs right. In GaN the Fermi level always came out too near the valence band, by up to 1.2 eV. In our own tests, HSE06 in the whole stack differed from its edges alone by a mean of 0.15 eV, and by up to 0.7 (25%). An electrode twice as thick moved two stacks' barriers by up to 0.07 eV (3%), and Quantum ESPRESSO matched VASP's PBEsol barriers to a mean of 0.01 eV (under 1%). Faces of nearly the same energy can have very different barriers, and the search can miss a lower one. Between HfO₂, Hf₀.₅Zr₀.₅O₂ and ZrO₂ on one electrode, beyond the usual shift between those films, 30% of the barriers differed by over 0.25 eV (14% of their mean), and the worst by 2.5 eV, which can reverse the change on switching. So such a difference may come from the face that was found, and not from the film or electrode."], "members": [{"member": "O-ended IrO₂(101)", "note": "Its cell has 95 Å², with an electrode strained by up to 6%. The film is reconstructed at the face that the polarisation points away from, which can move a barrier by several tenths of an eV. ", "r²SCAN+rVV10": 1.28, "PBEsol": 1.01, "LDA": 0.97, "RPBE": 1.05, "TASK": 1.57}, {"member": "O-ended RuO₂(101)", "note": "Its cell has 95 Å², with an electrode strained by up to 5%. The film is reconstructed at both faces, which can move a barrier by several tenths of an eV. ", "r²SCAN+rVV10": 1.04, "PBEsol": 0.83, "LDA": 0.79, "RPBE": 0.87, "TASK": 1.26}, {"member": "Ru(0001)", "note": "Its cell has 95 Å², with an electrode strained by up to 2%. ", "r²SCAN+rVV10": 1.44, "PBEsol": 1.22, "LDA": 1.16, "RPBE": 1.25, "TASK": 1.64}], "agreement": {"margin": 0.05, "all methods": {"on_each_member's_sign": {"agree": 3, "disagree": 0}, "on_each_pair's_order": {"agree": 3, "disagree": 0}}, "PBEsol against r²SCAN+rVV10": {"on_each_member's_sign": {"agree": 3, "disagree": 0}, "on_each_pair's_order": {"agree": 3, "disagree": 0}, "mean_difference": -0.233, "mean_absolute_difference_as_percent_of_the_mean_size": 18.6, "mean_absolute_difference_in_changes_between_members_as_percent_of_their_mean_size": 15.0}, "LDA against r²SCAN+rVV10": {"on_each_member's_sign": {"agree": 3, "disagree": 0}, "on_each_pair's_order": {"agree": 3, "disagree": 0}, "mean_difference": -0.28, "mean_absolute_difference_as_percent_of_the_mean_size": 22.3, "mean_absolute_difference_in_changes_between_members_as_percent_of_their_mean_size": 15.0}, "RPBE against r²SCAN+rVV10": {"on_each_member's_sign": {"agree": 3, "disagree": 0}, "on_each_pair's_order": {"agree": 3, "disagree": 0}, "mean_difference": -0.197, "mean_absolute_difference_as_percent_of_the_mean_size": 15.7, "mean_absolute_difference_in_changes_between_members_as_percent_of_their_mean_size": 15.0}, "TASK against r²SCAN+rVV10": {"on_each_member's_sign": {"agree": 3, "disagree": 0}, "on_each_pair's_order": {"agree": 3, "disagree": 0}, "mean_difference": 0.237, "mean_absolute_difference_as_percent_of_the_mean_size": 18.9, "mean_absolute_difference_in_changes_between_members_as_percent_of_their_mean_size": 22.5}}}, {"quantity": "the electron barrier at the top electrode, with the polarisation pointing away from it, with HSE06's band edges, in eV", "methods_and_checks": ["Each is a shorted, periodic stack at 0 K, relaxed in r²SCAN+rVV10 in VASP from one domain, with interfaces that the learned potential PET-MAD proposed. The other methods are single points on that structure. The electrodes are strained onto the film, by amounts and in cells that can differ between members. An alloy is one ordered arrangement. A stack with an electrode of pure Fe, Co or Ni has collinear spin, and any other has no spin, even if it's magnetic. A barrier is the distance from the Fermi level to the film's band edge, extrapolated to its outermost cations along the straight line of the electrostatic potential at its middle's atoms, whose slope is the field. In a polar (001) fluorite that line is fitted with a tail from each face, which falls to 31% a plane, so its field is the one that the middle would have without the faces' distortions. The values with HSE06's edges are r²SCAN+rVV10's, moved by HSE06's shift of the edge in the film's bulk, so for one bulk their changes are r²SCAN+rVV10's own. These ideal interfaces miss our marks against measured ones, which are rough, oxidised and full of defects. Our 52 barriers with HSE06's edges are a mean of 0.6 eV (28%) off, counting three that we couldn't calculate as wholly wrong, and their changes between electrodes 0.47 eV (94%), with 71% of signs right. In GaN the Fermi level always came out too near the valence band, by up to 1.2 eV. In our own tests, HSE06 in the whole stack differed from its edges alone by a mean of 0.15 eV, and by up to 0.7 (25%). An electrode twice as thick moved two stacks' barriers by up to 0.07 eV (3%), and Quantum ESPRESSO matched VASP's PBEsol barriers to a mean of 0.01 eV (under 1%). Faces of nearly the same energy can have very different barriers, and the search can miss a lower one. Between HfO₂, Hf₀.₅Zr₀.₅O₂ and ZrO₂ on one electrode, beyond the usual shift between those films, 30% of the barriers differed by over 0.25 eV (14% of their mean), and the worst by 2.5 eV, which can reverse the change on switching. So such a difference may come from the face that was found, and not from the film or electrode."], "members": [{"member": "O-ended IrO₂(101)", "note": "Its cell has 95 Å², with an electrode strained by up to 6%. The film is reconstructed at the face that the polarisation points away from, which can move a barrier by several tenths of an eV. ", "HSE06's edges on r²SCAN+rVV10's line-up": 2.05}, {"member": "O-ended RuO₂(101)", "note": "Its cell has 95 Å², with an electrode strained by up to 5%. The film is reconstructed at both faces, which can move a barrier by several tenths of an eV. ", "HSE06's edges on r²SCAN+rVV10's line-up": 2.21}, {"member": "Ru(0001)", "note": "Its cell has 95 Å², with an electrode strained by up to 2%. ", "HSE06's edges on r²SCAN+rVV10's line-up": 1.08}]}, {"quantity": "the electron barrier at the top electrode, with the polarisation pointing away from it, in eV", "methods_and_checks": ["Each is a shorted, periodic stack at 0 K, relaxed in r²SCAN+rVV10 in VASP from one domain, with interfaces that the learned potential PET-MAD proposed. The other methods are single points on that structure. The electrodes are strained onto the film, by amounts and in cells that can differ between members. An alloy is one ordered arrangement. A stack with an electrode of pure Fe, Co or Ni has collinear spin, and any other has no spin, even if it's magnetic. A barrier is the distance from the Fermi level to the film's band edge, extrapolated to its outermost cations along the straight line of the electrostatic potential at its middle's atoms, whose slope is the field. In a polar (001) fluorite that line is fitted with a tail from each face, which falls to 31% a plane, so its field is the one that the middle would have without the faces' distortions. These ideal interfaces miss our marks against measured ones, which are rough, oxidised and full of defects. Our 52 barriers with HSE06's edges are a mean of 0.6 eV (28%) off, counting three that we couldn't calculate as wholly wrong, and their changes between electrodes 0.47 eV (94%), with 71% of signs right. In GaN the Fermi level always came out too near the valence band, by up to 1.2 eV. In our own tests, HSE06 in the whole stack differed from its edges alone by a mean of 0.15 eV, and by up to 0.7 (25%). An electrode twice as thick moved two stacks' barriers by up to 0.07 eV (3%), and Quantum ESPRESSO matched VASP's PBEsol barriers to a mean of 0.01 eV (under 1%). Faces of nearly the same energy can have very different barriers, and the search can miss a lower one. Between HfO₂, Hf₀.₅Zr₀.₅O₂ and ZrO₂ on one electrode, beyond the usual shift between those films, 30% of the barriers differed by over 0.25 eV (14% of their mean), and the worst by 2.5 eV, which can reverse the change on switching. So such a difference may come from the face that was found, and not from the film or electrode."], "members": [{"member": "O-ended IrO₂(101)", "note": "Its cell has 95 Å², with an electrode strained by up to 6%. The film is reconstructed at the face that the polarisation points away from, which can move a barrier by several tenths of an eV. ", "r²SCAN+rVV10": 1.75, "PBEsol": 1.44, "LDA": 1.39, "RPBE": 1.5, "TASK": 2.17}, {"member": "O-ended RuO₂(101)", "note": "Its cell has 95 Å², with an electrode strained by up to 5%. The film is reconstructed at both faces, which can move a barrier by several tenths of an eV. ", "r²SCAN+rVV10": 1.91, "PBEsol": 1.57, "LDA": 1.52, "RPBE": 1.64, "TASK": 2.32}, {"member": "Ru(0001)", "note": "Its cell has 95 Å², with an electrode strained by up to 2%. ", "r²SCAN+rVV10": 0.78, "PBEsol": 0.65, "LDA": 0.6, "RPBE": 0.67, "TASK": 0.93}], "agreement": {"margin": 0.05, "all methods": {"on_each_member's_sign": {"agree": 3, "disagree": 0}, "on_each_pair's_order": {"agree": 3, "disagree": 0}}, "PBEsol against r²SCAN+rVV10": {"on_each_member's_sign": {"agree": 3, "disagree": 0}, "on_each_pair's_order": {"agree": 3, "disagree": 0}, "mean_difference": -0.26, "mean_absolute_difference_as_percent_of_the_mean_size": 17.6, "mean_absolute_difference_in_changes_between_members_as_percent_of_their_mean_size": 18.6}, "LDA against r²SCAN+rVV10": {"on_each_member's_sign": {"agree": 3, "disagree": 0}, "on_each_pair's_order": {"agree": 3, "disagree": 0}, "mean_difference": -0.31, "mean_absolute_difference_as_percent_of_the_mean_size": 20.9, "mean_absolute_difference_in_changes_between_members_as_percent_of_their_mean_size": 18.6}, "RPBE against r²SCAN+rVV10": {"on_each_member's_sign": {"agree": 3, "disagree": 0}, "on_each_pair's_order": {"agree": 3, "disagree": 0}, "mean_difference": -0.21, "mean_absolute_difference_as_percent_of_the_mean_size": 14.2, "mean_absolute_difference_in_changes_between_members_as_percent_of_their_mean_size": 14.2}, "TASK against r²SCAN+rVV10": {"on_each_member's_sign": {"agree": 3, "disagree": 0}, "on_each_pair's_order": {"agree": 3, "disagree": 0}, "mean_difference": 0.327, "mean_absolute_difference_as_percent_of_the_mean_size": 22.1, "mean_absolute_difference_in_changes_between_members_as_percent_of_their_mean_size": 23.9}}}, {"quantity": "the upward polarisation in the film's middle, as a share of the bulk's at the same strain, after relaxing from the upward state", "methods_and_checks": ["Each is a shorted, periodic stack at 0 K, relaxed in r²SCAN+rVV10 in VASP from one domain, with interfaces that the learned potential PET-MAD proposed. The other methods are single points on that structure. The electrodes are strained onto the film, by amounts and in cells that can differ between members. An alloy is one ordered arrangement. A stack with an electrode of pure Fe, Co or Ni has collinear spin, and any other has no spin, even if it's magnetic. The barriers' changes on switching also miss our mark. Eight are a mean of 0.7 eV (130%) from measured ones, which is worse than guessing no change. SrRuO₃'s screening length on BaTiO₃ is 2.1 and 3.4 times two measured ones. An electrode twice as thick moved two stacks' changes by 0.05 eV (14 and 10%). Faces of nearly the same energy can have very different barriers, and the search can miss a lower one. Between HfO₂, Hf₀.₅Zr₀.₅O₂ and ZrO₂ on one electrode, beyond the usual shift between those films, 30% of the barriers differed by over 0.25 eV (14% of their mean), and the worst by 2.5 eV, which can reverse the change on switching. So such a difference may come from the face that was found, and not from the film or electrode."], "members": [{"member": "O-ended IrO₂(101)", "note": "Its cell has 95 Å², with an electrode strained by up to 6%. The film is reconstructed at the face that the polarisation points away from, which can move a barrier by several tenths of an eV. ", "r²SCAN+rVV10": 0.95}, {"member": "O-ended RuO₂(101)", "note": "Its cell has 95 Å², with an electrode strained by up to 5%. The film is reconstructed at both faces, which can move a barrier by several tenths of an eV. ", "r²SCAN+rVV10": 0.88}, {"member": "Ru(0001)", "note": "Its cell has 95 Å², with an electrode strained by up to 2%. ", "r²SCAN+rVV10": 1.09}]}, {"quantity": "the top electrode's electron barrier with the polarisation pointing away from it, less that with it pointing towards it, in eV", "methods_and_checks": ["Each is a shorted, periodic stack at 0 K, relaxed in r²SCAN+rVV10 in VASP from one domain, with interfaces that the learned potential PET-MAD proposed. The other methods are single points on that structure. The electrodes are strained onto the film, by amounts and in cells that can differ between members. An alloy is one ordered arrangement. A stack with an electrode of pure Fe, Co or Ni has collinear spin, and any other has no spin, even if it's magnetic. A barrier is the distance from the Fermi level to the film's band edge, extrapolated to its outermost cations along the straight line of the electrostatic potential at its middle's atoms, whose slope is the field. In a polar (001) fluorite that line is fitted with a tail from each face, which falls to 31% a plane, so its field is the one that the middle would have without the faces' distortions. A cubic electrode on a perovskite starts from one registry in both polarities, and otherwise each polarity has its own lowest interfaces. A change in their bonding can outweigh the imperfect screening, and reverse the sign. The barriers' changes on switching also miss our mark. Eight are a mean of 0.7 eV (130%) from measured ones, which is worse than guessing no change. SrRuO₃'s screening length on BaTiO₃ is 2.1 and 3.4 times two measured ones. An electrode twice as thick moved two stacks' changes by 0.05 eV (14 and 10%). Faces of nearly the same energy can have very different barriers, and the search can miss a lower one. Between HfO₂, Hf₀.₅Zr₀.₅O₂ and ZrO₂ on one electrode, beyond the usual shift between those films, 30% of the barriers differed by over 0.25 eV (14% of their mean), and the worst by 2.5 eV, which can reverse the change on switching. So such a difference may come from the face that was found, and not from the film or electrode."], "members": [{"member": "O-ended IrO₂(101)", "note": "Its cell has 95 Å², with an electrode strained by up to 6%. The film is reconstructed at the face that the polarisation points away from, which can move a barrier by several tenths of an eV. ", "r²SCAN+rVV10": 0.47, "PBEsol": 0.42, "LDA": 0.42, "RPBE": 0.44, "TASK": 0.6}, {"member": "O-ended RuO₂(101)", "note": "Its cell has 95 Å², with an electrode strained by up to 5%. The film is reconstructed at both faces, which can move a barrier by several tenths of an eV. ", "r²SCAN+rVV10": 0.86, "PBEsol": 0.74, "LDA": 0.74, "RPBE": 0.78, "TASK": 1.06}, {"member": "Ru(0001)", "note": "Its cell has 95 Å², with an electrode strained by up to 2%. ", "r²SCAN+rVV10": -0.66, "PBEsol": -0.57, "LDA": -0.56, "RPBE": -0.58, "TASK": -0.71}], "agreement": {"margin": 0.05, "all methods": {"on_each_member's_sign": {"agree": 3, "disagree": 0}, "on_each_pair's_order": {"agree": 3, "disagree": 0}}, "PBEsol against r²SCAN+rVV10": {"on_each_member's_sign": {"agree": 3, "disagree": 0}, "on_each_pair's_order": {"agree": 3, "disagree": 0}, "mean_difference": -0.0267, "mean_absolute_difference_as_percent_of_the_mean_size": 13.1, "mean_absolute_difference_in_changes_between_members_as_percent_of_their_mean_size": 13.8}, "LDA against r²SCAN+rVV10": {"on_each_member's_sign": {"agree": 3, "disagree": 0}, "on_each_pair's_order": {"agree": 3, "disagree": 0}, "mean_difference": -0.0233, "mean_absolute_difference_as_percent_of_the_mean_size": 13.6, "mean_absolute_difference_in_changes_between_members_as_percent_of_their_mean_size": 14.5}, "RPBE against r²SCAN+rVV10": {"on_each_member's_sign": {"agree": 3, "disagree": 0}, "on_each_pair's_order": {"agree": 3, "disagree": 0}, "mean_difference": -0.01, "mean_absolute_difference_as_percent_of_the_mean_size": 9.5, "mean_absolute_difference_in_changes_between_members_as_percent_of_their_mean_size": 10.5}, "TASK against r²SCAN+rVV10": {"on_each_member's_sign": {"agree": 3, "disagree": 0}, "on_each_pair's_order": {"agree": 3, "disagree": 0}, "mean_difference": 0.0933, "mean_absolute_difference_as_percent_of_the_mean_size": 19.1, "mean_absolute_difference_in_changes_between_members_as_percent_of_their_mean_size": 16.4}}}, {"quantity": "the top electrode's effective screening length, in Å", "methods_and_checks": ["Each is a shorted, periodic stack at 0 K, relaxed in r²SCAN+rVV10 in VASP from one domain, with interfaces that the learned potential PET-MAD proposed. The other methods are single points on that structure. The electrodes are strained onto the film, by amounts and in cells that can differ between members. An alloy is one ordered arrangement. A stack with an electrode of pure Fe, Co or Ni has collinear spin, and any other has no spin, even if it's magnetic. A barrier is the distance from the Fermi level to the film's band edge, extrapolated to its outermost cations along the straight line of the electrostatic potential at its middle's atoms, whose slope is the field. In a polar (001) fluorite that line is fitted with a tail from each face, which falls to 31% a plane, so its field is the one that the middle would have without the faces' distortions. The effective screening length is ε₀ times the barrier's change on switching, over the displacement field's. A cubic electrode on a perovskite starts from one registry in both polarities, and otherwise each polarity has its own lowest interfaces. A change in their bonding can outweigh the imperfect screening, and reverse the sign. The barriers' changes on switching also miss our mark. Eight are a mean of 0.7 eV (130%) from measured ones, which is worse than guessing no change. SrRuO₃'s screening length on BaTiO₃ is 2.1 and 3.4 times two measured ones. An electrode twice as thick moved two stacks' changes by 0.05 eV (14 and 10%). Faces of nearly the same energy can have very different barriers, and the search can miss a lower one. Between HfO₂, Hf₀.₅Zr₀.₅O₂ and ZrO₂ on one electrode, beyond the usual shift between those films, 30% of the barriers differed by over 0.25 eV (14% of their mean), and the worst by 2.5 eV, which can reverse the change on switching. So such a difference may come from the face that was found, and not from the film or electrode."], "members": [{"member": "O-ended IrO₂(101)", "note": "Its cell has 95 Å², with an electrode strained by up to 6%. The film is reconstructed at the face that the polarisation points away from, which can move a barrier by several tenths of an eV. ", "r²SCAN+rVV10": 0.026}, {"member": "O-ended RuO₂(101)", "note": "Its cell has 95 Å², with an electrode strained by up to 5%. The film is reconstructed at both faces, which can move a barrier by several tenths of an eV. ", "r²SCAN+rVV10": 0.053}, {"member": "Ru(0001)", "note": "Its cell has 95 Å², with an electrode strained by up to 2%. ", "r²SCAN+rVV10": -0.031}]}, {"quantity": "the field along the polarisation, in MV/cm", "methods_and_checks": ["Each is a shorted, periodic stack at 0 K, relaxed in r²SCAN+rVV10 in VASP from one domain, with interfaces that the learned potential PET-MAD proposed. The other methods are single points on that structure. The electrodes are strained onto the film, by amounts and in cells that can differ between members. An alloy is one ordered arrangement. A stack with an electrode of pure Fe, Co or Ni has collinear spin, and any other has no spin, even if it's magnetic. A barrier is the distance from the Fermi level to the film's band edge, extrapolated to its outermost cations along the straight line of the electrostatic potential at its middle's atoms, whose slope is the field. In a polar (001) fluorite that line is fitted with a tail from each face, which falls to 31% a plane, so its field is the one that the middle would have without the faces' distortions. A cubic electrode on a perovskite starts from one registry in both polarities, and otherwise each polarity has its own lowest interfaces. A change in their bonding can outweigh the imperfect screening, and reverse the sign. The barriers' changes on switching also miss our mark. Eight are a mean of 0.7 eV (130%) from measured ones, which is worse than guessing no change. SrRuO₃'s screening length on BaTiO₃ is 2.1 and 3.4 times two measured ones. An electrode twice as thick moved two stacks' changes by 0.05 eV (14 and 10%). Faces of nearly the same energy can have very different barriers, and the search can miss a lower one. Between HfO₂, Hf₀.₅Zr₀.₅O₂ and ZrO₂ on one electrode, beyond the usual shift between those films, 30% of the barriers differed by over 0.25 eV (14% of their mean), and the worst by 2.5 eV, which can reverse the change on switching. So such a difference may come from the face that was found, and not from the film or electrode."], "members": [{"member": "O-ended IrO₂(101)", "note": "Its cell has 95 Å², with an electrode strained by up to 6%. The film is reconstructed at the face that the polarisation points away from, which can move a barrier by several tenths of an eV. ", "r²SCAN+rVV10": -2.19, "PBEsol": -1.97, "LDA": -1.99, "RPBE": -2.08, "TASK": -2.82}, {"member": "O-ended RuO₂(101)", "note": "Its cell has 95 Å², with an electrode strained by up to 5%. The film is reconstructed at both faces, which can move a barrier by several tenths of an eV. ", "r²SCAN+rVV10": -4.03, "PBEsol": -3.45, "LDA": -3.44, "RPBE": -3.63, "TASK": -4.95}, {"member": "Ru(0001)", "note": "Its cell has 95 Å², with an electrode strained by up to 2%. ", "r²SCAN+rVV10": 3.06, "PBEsol": 2.65, "LDA": 2.58, "RPBE": 2.66, "TASK": 3.28}], "agreement": {"margin": 0.3, "all methods": {"on_each_member's_sign": {"agree": 3, "disagree": 0}, "on_each_pair's_order": {"agree": 3, "disagree": 0}}, "PBEsol against r²SCAN+rVV10": {"on_each_member's_sign": {"agree": 3, "disagree": 0}, "on_each_pair's_order": {"agree": 3, "disagree": 0}, "mean_difference": 0.13, "mean_absolute_difference_as_percent_of_the_mean_size": 13.0, "mean_absolute_difference_in_changes_between_members_as_percent_of_their_mean_size": 14.0}, "LDA against r²SCAN+rVV10": {"on_each_member's_sign": {"agree": 3, "disagree": 0}, "on_each_pair's_order": {"agree": 3, "disagree": 0}, "mean_difference": 0.103, "mean_absolute_difference_as_percent_of_the_mean_size": 13.7, "mean_absolute_difference_in_changes_between_members_as_percent_of_their_mean_size": 15.1}, "RPBE against r²SCAN+rVV10": {"on_each_member's_sign": {"agree": 3, "disagree": 0}, "on_each_pair's_order": {"agree": 3, "disagree": 0}, "mean_difference": 0.0367, "mean_absolute_difference_as_percent_of_the_mean_size": 9.8, "mean_absolute_difference_in_changes_between_members_as_percent_of_their_mean_size": 11.3}, "TASK against r²SCAN+rVV10": {"on_each_member's_sign": {"agree": 3, "disagree": 0}, "on_each_pair's_order": {"agree": 3, "disagree": 0}, "mean_difference": -0.443, "mean_absolute_difference_as_percent_of_the_mean_size": 19.1, "mean_absolute_difference_in_changes_between_members_as_percent_of_their_mean_size": 16.1}}}]}